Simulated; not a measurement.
{"formula": "Sr2InTiS5", "space_group": "Cmc2_1", "property": "band gap and magnetic moments under pressure", "method": {"name": "r²SCAN, from cells of slightly less and more volume with the shape and atoms relaxed, at 0 K", "program": "dft", "known_error": "In our tests of r²SCAN on nine mostly stiff crystals without moments, the gap's dE/d ln V was on average 1.0 eV from the measured one and its dE/dP 7 meV per GPa, though a soft crystal's error per GPa can be many times that, and those tests say nothing of a magnet's slopes."}, "notes": ["The remaining notes are on the crystal's structure and ground state.", "r²SCAN can choose the wrong magnetic order, or give one to a crystal that really has none."], "caution": "Some of these results are doubtful; see the notes after them.", "values": {"gap_slope_with_pressure_meV_per_GPa": -19.2, "gap_slope_with_log_volume_eV": 0.93, "least_direct_gap_slope_with_log_volume_eV": 0.94, "log_moment_slope_with_log_volume": 0.21, "hydrostatic_bulk_modulus_GPa": 48.6}, "structure": {"cell": {"a": 3.955, "b": 17.092, "c": 12.392}, "sites": [["Sr", "4a", 0, 0.1154, 0], ["Sr", "4a", 0, 0.1392, 0.3812], ["In", "4a", 0, 0.4486, 0.2376], ["Ti", "4a", 0, 0.2192, 0.663], ["S", "4a", 0, 0.0578, 0.6225], ["S", "4a", 0, 0.2858, 0.0358], ["S", "4a", 0, 0.3076, 0.3033], ["S", "4a", 0, 0.3562, 0.683], ["S", "4a", 0, 0.4938, 0.9131]], "relaxed_in": "r²SCAN", "starting_structure": "a calculated one from the Alexandria database"}, "ground_state": {"method": "r²SCAN", "program": "dft", "energy_above_hull_meV_per_atom": 58, "band_gap_eV": 0.76, "magnetic_order": "antiferromagnetic"}, "notes_on_the_results": {"notes": ["With 2% less and more volume (steps of 0.02 in ln V), and the shape and atoms relaxed, in the same magnetic order, the pressure changes by +1.02 and −0.93 GPa, which is a bulk modulus of 48.6 GPa. Each 1% of volume changes a by 0.24%, b by 0.41% and c by 0.35%.", "The r²SCAN gap changes by −20 meV when squeezed and by +17 meV when stretched, so dE/d ln V is 0.93 eV and dE/dP is −19.2 meV per GPa.", "The least direct gap changes by −20 meV when squeezed and by +17 meV when stretched, so its dE/d ln V is 0.94 eV and its dE/dP is −19.4 meV per GPa.", "The integral of the spin density's size, which is 0.14 μB per atom, changes by −0.44% when squeezed and by +0.40% when stretched, so d ln m/d ln V is 0.21.", "A slope of under 1 eV in the volume is within the method's error, so even its sign is unsure.", "The remaining notes are on the crystal's structure and ground state.", "Without a U, the gap in r²SCAN of a compound with moments on an open d shell can be several times too narrow."]}, "run_times": {"this_property": ["r²SCAN relaxation in a fixed cell, 8 runs (18 atoms, 120 k-points, spin-polarised): from 66 s to 4.7 min (both of those: 4 steps) on 16 vCPUs, summing to 16 min.", "r²SCAN single point with band energies, 3 runs (18 atoms, 120 k-points, bands at 77 k-points, spin-polarised): 58 to 77 s each on 16 vCPUs (AMD EPYC), summing to 3.3 min.", "Together these used 5.2 vCPU-hours."]}}